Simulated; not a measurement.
{"formula": "K2RuONI5", "space_group": "Pnma", "property": "a calculation that gave no result", "of": {"calculation": "a search for hops corrected by DFT", "settings": {"ion": "K", "by": "interstitial", "directions": 1}}, "method": {"name": "a search for hops corrected by DFT, for the crystal as relaxed in r²SCAN+rVV10", "program": "UPET 0.3.1, and the DFT code"}, "notes": ["The remaining notes are on the crystal's structure and ground state.", "The gap of a halide in r²SCAN+rVV10 is typically 25 to 35% too narrow, by our tests.", "With spin–orbit coupling a gap in r²SCAN+rVV10 is usually too narrow, so it needn't be nearer the real one than the gap without."], "caution": "The crystal's structure or ground state is in some doubt; see the notes after the results.", "structure": {"cell": {"a": 14.663, "b": 11.529, "c": 7.714}, "sites": [["K", "8d", 0.1415, 0.0006, 0.1537], ["Ru", "4c", 0.1081, 0.25, 0.6816], ["O", "4c", 0.4673, 0.25, 0.0757], ["N", "4c", 0.0195, 0.25, 0.535], ["I", "4c", 0.0017, 0.25, 0.9735], ["I", "4c", 0.2218, 0.25, 0.4001], ["I", "4c", 0.261, 0.25, 0.8877], ["I", "8d", 0.1104, 0.0129, 0.6879]], "relaxed_in": "r²SCAN+rVV10", "starting_structure": "a calculated one from the Materials Project"}, "ground_state": {"method": "r²SCAN+rVV10", "program": "dft", "energy_above_hull_meV_per_atom": 59, "magnetic_order": "none"}, "notes_on_the_results": {"notes": ["No barrier is given for interstitial K, since one candidate hop's saddle wasn't reached or wasn't sought, and the learned potential's rough energy halfway along it, 0.29 eV in this supercell, leaves open that this hop gives a lower path, once 0.16 eV is allowed for that energy's error. The search ran in the learned potential PET-MAD, in a supercell of 80 atoms that repeats every 13.9 Å, with the crystal's lattice held. The interstitial is made by adding K⁺, against a uniform background charge. As the potential relaxes it in this supercell, without DFT, the interstitial can rest in several forms. Form A is at (0.45, 0.23, 0.14), with 1 N at 2.81 Å, 1 O at 3.14 Å and 6 I at 3.26 to 3.60 Å (3 atoms of I, N and O have moved up to 2.7 Å). Form B, which is 0.10 eV higher, is at (0.07, 0.01, 0.34), with 6 I at 3.18 to 3.71 Å, 2 O at 3.18 to 3.56 Å, 2 N at 3.21 to 3.41 Å and 1 K at 3.04 Å. Form C, which is 0.19 eV higher, is a pair of K atoms 3.03 Å apart that share one K site. Form D, which is 0.20 eV higher, is at (0.32, 0.23, 0.29), with 1 O at 2.86 Å and 6 I at 3.17 to 3.57 Å (3 atoms of I have moved up to 2.0 Å). Form E, which is 0.29 eV higher, is at (0.41, 0.22, 0.43), with 1 O at 2.85 Å and 6 I at 3.17 to 3.66 Å (3 atoms of I have moved up to 2.0 Å). Form F, which is 0.42 eV higher, is at (0.44, 0.11, 0.39), with 1 O at 2.77 Å, 5 I at 3.22 to 3.59 Å and 2 K at 3.42 to 3.76 Å (2 atoms of I have moved up to 1.1 Å). In r²SCAN+rVV10, form A is the lowest, and form B is 0.16 eV higher, form D is 0.24 eV higher, form C is 0.25 eV higher, form E is 0.28 eV higher and form F is 0.40 eV higher. Energies are counted from the interstitial's lowest form, and the potential's values, in the same supercell, are in brackets. Those values, all of the potential's other figures below and the lengths of the hops come from structures that the potential relaxed and DFT didn't. The interstitial's hops calculated in r²SCAN+rVV10 are one from form B to form C, in which 2 atoms move together, by 1.99 and 1.47 Å, with its saddle at 0.32 eV (0.31); one from form B to form F, of 2.75 Å, at 0.40 eV (0.41); one from form D to form F, in which 2 atoms move, but not in step, by 3.90 and 3.17 Å, at 0.41 eV (0.44); one from form A to form B, of 3.07 Å, at 0.41 eV (0.41); one from form B to form C, in which 2 atoms move together, by 4.28 and 1.47 Å, at 0.45 eV (0.44); one from form B to form D, in which 2 atoms move together, by 4.23 and 1.79 Å, at 0.46 eV (0.45). The potential's own energies, on structures that it relaxed and DFT didn't, give 0.44 eV in this supercell. Taken as they stand, DFT's give a path along b at 0.41 eV. That figure is at best an upper limit, and doesn't count as a value. As the potential relaxes it, form D has equivalent places 0.5 Å apart, which the search counts as one. No saddle was sought for the step between them, so if the path needs that step, the barrier may be higher. The potential's own figures are also in doubt, since the interstitial's forms shift against each other by 0.16 eV between supercells of 80 and 320 atoms. Within one search, any second potential only recalculates the energies, with no atom moved, and its figures aren't given here.", "The remaining notes are on the crystal's structure and ground state.", "The ground state's band edges weren't searched for again with spin–orbit coupling, so its gap with that may be too wide."]}, "run_times": {"this_calculation": ["The learned potential PET-MAD, relaxations and nudged elastic bands for an interstitial's hops, then single points of the smaller cell in PET-OMat (81 atoms, at least 29 paths, minima and saddles relaxed again with 321 atoms): 2.3 h on 16 vCPUs (Intel Xeon).", "The learned potential PET-MAD, finite-difference Hessian to precondition DFT's steps, 12 runs (81 atoms): 68 s to 1.7 min each on 4 vCPUs (AMD EPYC), summing to 18 min.", "r²SCAN+rVV10 single point, 28 runs (81 atoms, 1 k-point, charged cell): 13 to 37 s each on 16 vCPUs, summing to 9.7 min.", "Together these used 41 vCPU-hours."]}}